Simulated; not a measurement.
{"formula": "Zr6PdSb2", "space_group": "P-62m", "property": "orbital make-up of the electronic states", "method": {"name": "r²SCAN, with Löwdin's projections of the states", "program": "our DFT code", "known_error": "In our tests on 61 crystals, our DFT code and VASP agreed within 0.05 eV on a centre and 1 point on a share nine times in ten, but another choice of orbitals often changes a share by 10 to 60% of itself, and typically moves a centre by 0.1 eV, or by 0.3 for an early metal's d and 0.7 for a metal's p."}, "notes": ["Our DFT code projects the states on free atoms' orbitals, made orthogonal by Löwdin's method, and our own script averages over energy, so counts and shares are approximate.", "A shell's centre is the mean energy of the middle 80% of its filled states, over all its element's atoms, and its marks are the means around their 10% and 90% points. Its count includes its share of the bonds, so a formally empty shell has one too.", "Energies are from the Fermi level, and states are counted down to −12 eV, or −17 for Zr 4d, Sb 5s and Sb 5p. A shell may have gaps between its marks, so its centre is a mean and needn't be a level. Weight in a distant band can pull a mark far out, and the centre too.", "Densities of states are of both spins, and are converged to about 5%, except beside narrow peaks and in dips. Those at the Fermi level are averaged over about 0.1 eV, so beside a steep edge they take in its tail.", "The rest of the states lies in shells that aren't named, such as most elements' outer s, or in no orbital, as between the atoms. Most metals' empty p shells aren't projected on, so their neighbours' counts and shares take in part of that weight.", "These states are calculated without spin–orbit coupling, which would split Sb 5p."], "values": {"filled_shells": {"Zr 4d": {"electrons_per_atom": 3.1, "centre_eV": -1.7, "lower_mark_eV": -4.6, "upper_mark_eV": -0.3}, "Pd 4d": {"electrons_per_atom": 9.0, "centre_eV": -4.24, "lower_mark_eV": -4.8, "upper_mark_eV": -3.4}, "Sb 5s": {"electrons_per_atom": 1.5, "centre_eV": -10.23, "lower_mark_eV": -10.8, "upper_mark_eV": -8.1}, "Sb 5p": {"electrons_per_atom": 3.6, "centre_eV": -3.63, "lower_mark_eV": -5.0, "upper_mark_eV": -1.6}}, "states_at_the_fermi_level_per_eV_per_atom": 0.67, "mean_states_per_eV_per_atom_in_ranges_from_the_fermi_level": {"−1.5 to 0 eV": 1.03, "−0.3 to 0 eV": 0.68, "0 to 0.3 eV": 0.63, "0 to 1.5 eV": 0.77}, "shares_at_the_fermi_level_percent": {"Zr 4d": 85, "Pd 4d": 3, "Sb 5p": 2, "the rest": 10}, "states_at_the_fermi_level_per_eV_per_atom_of_its_element": {"Zr 4d": 0.86, "Pd 4d": 0.16, "Sb 5s": 0.007, "Sb 5p": 0.066}}, "structure": {"cell": {"a": 7.852, "c": 3.705}, "sites": [["Zr", "3f", 0.4064, 0, 0], ["Zr", "3g", 0.7497, 0, 0.5], ["Pd", "1a", 0, 0, 0], ["Sb", "2d", "1/3", "2/3", 0.5]], "relaxed_in": "r²SCAN", "starting_structure": "a calculated one from the Open Quantum Materials Database"}, "ground_state": {"method": "r²SCAN", "program": "our DFT code", "energy_above_hull_meV_per_atom": 0, "magnetic_order": "none"}, "notes_on_the_results": {"notes": ["Within 1.5 eV of the Fermi level the density of states, per eV and atom and averaged over about 0.1 eV, is highest (1.37) at the upper end of that range. Within 1.5 eV of the Fermi level it is lowest (0.53) at +0.35 eV."]}, "run_times": {"this_property": ["Our DFT code, r²SCAN single point with density of states (9 atoms, 250 k-points, 1,800-point k-mesh for the density of states): 26 s on 16 vCPUs (AMD EPYC)."]}}